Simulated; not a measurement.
{"material": "amorphous Ga₀.₈Ti₀.₂O₁.₆ on 4H-SiC", "family": "amorphous insulators on GaN and silicon carbide", "design": {"channel": "4H-SiC", "host": "Ga", "guest": "Ti", "share": 0.2, "nitrogen": 0}, "what": "one cell of amorphous Ga₀.₈Ti₀.₂O₁.₆", "formula": "Ga36Ti9O72", "method": "Quenched from the melt with the learned potential PET-MAD, which also gave the vibrations, and relaxed with its cell in r²SCAN (our DFT code). The gap with vibrations is from one snapshot, so its difference from the gap at rest is noisy. A gap is at Γ. It passes over one filled level for every 20 anions, and up to as many empty ones that are spread over fewer than ten atoms. The optical permittivity is from r²SCAN in VASP.", "check_against_measurements": {"summary": "Barriers for holes were compared with 18 photoemission values from three groups, mostly of simple oxides on GaN. A change of insulator within one group's values was 0.63 eV off, against 1.03 eV for predicting no change, but among the metal oxides alone it was hardly better than predicting no change. Barriers for electrons failed the same check (1.6 eV off, no better than no change), and oxynitrides, the interface's own dipole and the other properties are unchecked.", "properties": {"barrier for holes": {"bar": "missed, with an error in a change of 0.63 eV, where 0.5 was allowed and predicting no change gives 1.03", "least_change_taken_as_resolved": "0.65 eV"}}, "failed": {"barrier for electrons": "an error in a change of 1.63 eV, against a bar of 0.50 and 1.60 for predicting no change"}}, "known_limit": "Against 12 measured cases on GaN and SiC, ten of this method's conduction edges were within about 0.8 eV, as often high as low. MgO's was about 3 eV too low, and that of an oxide of Al and Ti 1.5 eV too high. So a change in the barrier for electrons between insulators was no better than predicting none.", "caveats": ["By our own rule, a cell is partly crystallised if its cations' strongest Bragg peak is over half a perfect crystal's. Glassy ones have 0.15 to 0.4 of it, and some lie between.", "The hybrid's gaps of these glasses can miss those of real films by about 2 eV either way. Silica's is 9.9 eV against a measured 8.9 (Afanas'ev and Stesmans, 2000), and MgO's barriers on GaN are 2.3 eV for holes and 0.1 for electrons, against a measured 1.2 and 2.8 (Supardan and colleagues, 2019)."], "quench_ps": 14.1, "partly_crystallised": false, "density_g_cm3": 4.641, "optical_permittivity_zz": 3.666, "gap_ev": {"r2scan": 3.421, "hse06": 4.588, "dielectric_dependent_pbe0": 5.563, "dielectric_dependent_pbe0_with_vibrations": 5.238}, "cations": {"Ga": {"anions_around": 4.444, "median_bond_angstrom": 1.885}, "Ti": {"anions_around": 5.333, "median_bond_angstrom": 1.942}}, "largest_force_left_ev_angstrom": 0.054, "structure_from_learned_potential": {"lattice_angstrom": [[11.352, 0.0, 0.0], [0.0, 11.352, 0.0], [0.0, 0.0, 11.352]], "sites_fractional": [["Ga", 0.8002, 0.8089, 0.5402], ["O", 0.0806, 0.0419, 0.4783], ["Ga", 0.0507, 0.3339, 0.2815], ["O", 0.7753, 0.5991, 0.1917], ["O", 0.5674, 0.6908, 0.2879], ["O", 0.025, 0.2091, 0.6466], ["O", 0.1613, 0.9273, 0.6827], ["Ga", 0.3671, 0.186, 0.4627], ["O", 0.0976, 0.394, 0.4266], ["Ga", 0.7979, 0.9351, 0.7944], ["O", 0.9271, 0.4313, 0.604], ["O", 0.7778, 0.9382, 0.9617], ["O", 0.2758, 0.5561, 0.5345], ["O", 0.2332, 0.9282, 0.8973], ["Ga", 0.1786, 0.7785, 0.2834], ["O", 0.128, 0.4253, 0.1678], ["O", 0.7179, 0.2819, 0.2658], ["O", 0.9831, 0.5667, 0.0098], ["O", 0.5471, 0.2849, 0.9712], ["O", 0.5594, 0.4588, 0.3853], ["O", 0.4166, 0.0887, 0.8545], ["O", 0.6879, 0.0459, 0.3529], ["O", 0.7399, 0.8612, 0.1897], ["O", 0.3649, 0.723, 0.8667], ["O", 0.7727, 0.1324, 0.6127], ["Ga", 0.0071, 0.412, 0.0488], ["Ti", 0.4675, 0.7913, 0.1941], ["O", 0.2638, 0.5143, 0.9866], ["Ga", 0.6497, 0.837, 0.9507], ["Ga", 0.8797, 0.9235, 0.0938], ["Ti", 0.0302, 0.0635, 0.3188], ["O", 0.5338, 0.8421, 0.0602], ["Ga", 0.45, 0.2614, 0.8404], ["O", 0.5808, 0.0876, 0.1084], ["O", 0.0754, 0.3482, 0.9168], ["O", 0.1852, 0.3945, 0.703], ["Ga", 0.564, 0.31, 0.3115], ["Ga", 0.6235, 0.4785, 0.5305], ["O", 0.8582, 0.2765, 0.8207], ["O", 0.8289, 0.7153, 0.4112], ["O", 0.3192, 0.8475, 0.2224], ["Ga", 0.6227, 0.1951, 0.5818], ["Ga", 0.2728, 0.0079, 0.2312], ["O", 0.5323, 0.5379, 0.9355], ["Ga", 0.8299, 0.6193, 0.0409], ["O", 0.9111, 0.5886, 0.7822], ["O", 0.1219, 0.1202, 0.8581], ["O", 0.878, 0.9439, 0.5147], ["Ga", 0.8057, 0.3677, 0.7032], ["O", 0.8938, 0.0478, 0.2119], ["Ga", 0.3939, 0.6111, 0.9726], ["O", 0.9208, 0.7656, 0.0908], ["O", 0.5883, 0.4388, 0.1704], ["Ga", 0.4356, 0.0568, 0.6959], ["Ga", 0.1728, 0.6836, 0.5215], ["Ga", 0.2691, 0.0911, 0.9308], ["Ga", 0.0708, 0.353, 0.5893], ["Ga", 0.6336, 0.9806, 0.2102], ["Ga", 0.558, 0.8233, 0.6801], ["O", 0.0093, 0.6614, 0.5631], ["O", 0.3367, 0.4915, 0.2702], ["Ga", 0.4965, 0.5433, 0.2538], ["Ga", 0.0306, 0.6822, 0.7285], ["Ga", 0.6233, 0.4239, 0.0106], ["O", 0.6321, 0.9112, 0.7992], ["O", 0.9186, 0.1679, 0.4127], ["O", 0.9337, 0.0086, 0.7527], ["O", 0.1691, 0.6966, 0.1292], ["O", 0.0083, 0.9676, 0.9968], ["O", 0.8176, 0.7896, 0.7039], ["O", 0.1924, 0.6985, 0.694], ["O", 0.3881, 0.4162, 0.7926], ["O", 0.5548, 0.0336, 0.5831], ["O", 0.3139, 0.1, 0.5958], ["O", 0.2193, 0.8305, 0.46], ["O", 0.1564, 0.6356, 0.357], ["O", 0.6976, 0.3429, 0.5798], ["Ga", 0.0096, 0.2309, 0.8133], ["O", 0.6332, 0.8243, 0.5311], ["Ti", 0.2749, 0.8183, 0.779], ["Ti", 0.9149, 0.0864, 0.5724], ["Ti", 0.0655, 0.9604, 0.855], ["O", 0.5164, 0.9138, 0.3057], ["O", 0.0616, 0.7767, 0.8636], ["Ti", 0.4586, 0.1827, 0.0834], ["Ti", 0.2091, 0.9756, 0.5394], ["O", 0.1173, 0.935, 0.2541], ["O", 0.7799, 0.4493, 0.0331], ["O", 0.8484, 0.4725, 0.3697], ["O", 0.404, 0.8819, 0.6885], ["O", 0.3075, 0.0611, 0.3775], ["O", 0.5084, 0.2192, 0.6968], ["O", 0.4425, 0.2532, 0.2183], ["O", 0.4911, 0.4984, 0.6185], ["O", 0.9248, 0.343, 0.1764], ["Ga", 0.0551, 0.7159, 0.0174], ["Ga", 0.7346, 0.7236, 0.2808], ["O", 0.3172, 0.3375, 0.4905], ["O", 0.5899, 0.6795, 0.7414], ["Ti", 0.7611, 0.6322, 0.7685], ["O", 0.3132, 0.2587, 0.9446], ["Ga", 0.3346, 0.4326, 0.6294], ["O", 0.7353, 0.694, 0.927], ["Ga", 0.5343, 0.5251, 0.7715], ["Ga", 0.2317, 0.3897, 0.8779], ["Ga", 0.8002, 0.1517, 0.3064], ["Ga", 0.5857, 0.9578, 0.4475], ["O", 0.3203, 0.078, 0.093], ["O", 0.5289, 0.2139, 0.4419], ["O", 0.6983, 0.4754, 0.7831], ["O", 0.4114, 0.6427, 0.1318], ["Ga", 0.7834, 0.4309, 0.2135], ["Ti", 0.8837, 0.5568, 0.4926], ["O", 0.7454, 0.5821, 0.5788], ["Ga", 0.2462, 0.4706, 0.4021], ["Ga", 0.2336, 0.5457, 0.1504], ["O", 0.1107, 0.1827, 0.2628]]}, "structure_after_r2scan": {"lattice_angstrom": [[11.587, -0.017, -0.171], [-0.017, 11.378, 0.115], [-0.171, 0.115, 11.111]], "sites_fractional": [["Ga", 0.7986, 0.8213, 0.5312], ["O", 0.0859, 0.0485, 0.4806], ["Ga", 0.0596, 0.3314, 0.283], ["O", 0.7587, 0.5945, 0.1947], ["O", 0.5618, 0.695, 0.2845], ["O", 0.0183, 0.2088, 0.6489], ["O", 0.1705, 0.9322, 0.6826], ["Ga", 0.3746, 0.1916, 0.4578], ["O", 0.1025, 0.3914, 0.4304], ["Ga", 0.7946, 0.9417, 0.7879], ["O", 0.9313, 0.4351, 0.6121], ["O", 0.7767, 0.9386, 0.9583], ["O", 0.2788, 0.5588, 0.5455], ["O", 0.2304, 0.9216, 0.903], ["Ga", 0.1793, 0.7766, 0.2869], ["O", 0.1354, 0.4251, 0.1679], ["O", 0.7199, 0.2885, 0.2636], ["O", 0.9712, 0.5633, 0.0156], ["O", 0.5418, 0.2841, 0.9739], ["O", 0.5747, 0.4624, 0.3819], ["O", 0.4096, 0.0858, 0.8536], ["O", 0.684, 0.0501, 0.3415], ["O", 0.738, 0.8615, 0.1901], ["O", 0.3747, 0.7276, 0.8624], ["O", 0.7713, 0.1107, 0.6159], ["Ga", 0.0149, 0.4118, 0.0478], ["Ti", 0.4617, 0.7941, 0.1864], ["O", 0.2649, 0.5139, 0.9799], ["Ga", 0.6494, 0.838, 0.9453], ["Ga", 0.8753, 0.9195, 0.0967], ["Ti", 0.0292, 0.0604, 0.3191], ["O", 0.5366, 0.8455, 0.0551], ["Ga", 0.449, 0.2569, 0.8398], ["O", 0.5742, 0.0893, 0.0972], ["O", 0.0803, 0.3478, 0.9166], ["O", 0.1891, 0.3865, 0.7019], ["Ga", 0.5659, 0.3149, 0.3043], ["Ga", 0.63, 0.4698, 0.534], ["O", 0.8636, 0.2742, 0.8291], ["O", 0.8255, 0.7163, 0.4121], ["O", 0.3155, 0.8436, 0.2241], ["Ga", 0.6291, 0.1906, 0.587], ["Ga", 0.2723, 0.0035, 0.2346], ["O", 0.5326, 0.5395, 0.9323], ["Ga", 0.82, 0.6149, 0.0442], ["O", 0.9078, 0.5958, 0.7817], ["O", 0.1192, 0.1146, 0.8652], ["O", 0.8919, 0.944, 0.5015], ["Ga", 0.812, 0.3744, 0.7135], ["O", 0.8918, 0.0473, 0.2111], ["Ga", 0.3948, 0.6073, 0.9647], ["O", 0.9123, 0.76, 0.099], ["O", 0.5513, 0.4322, 0.1658], ["Ga", 0.4395, 0.0566, 0.6947], ["Ga", 0.1749, 0.6858, 0.531], ["Ga", 0.268, 0.0862, 0.9302], ["Ga", 0.0683, 0.3527, 0.5923], ["Ga", 0.6304, 0.9785, 0.1963], ["Ga", 0.5581, 0.8279, 0.6683], ["O", 0.0126, 0.6632, 0.5659], ["O", 0.3351, 0.5035, 0.2772], ["Ga", 0.4921, 0.5472, 0.2573], ["Ga", 0.0312, 0.6833, 0.7332], ["Ga", 0.614, 0.4215, 0.0179], ["O", 0.6308, 0.9141, 0.7915], ["O", 0.9165, 0.1686, 0.412], ["O", 0.9365, 0.003, 0.7541], ["O", 0.1627, 0.6935, 0.1314], ["O", 0.0071, 0.9597, 0.0066], ["O", 0.8103, 0.7968, 0.6977], ["O", 0.19, 0.7029, 0.7057], ["O", 0.3892, 0.4103, 0.7927], ["O", 0.5504, 0.0333, 0.5769], ["O", 0.3175, 0.1092, 0.5961], ["O", 0.2197, 0.8316, 0.4634], ["O", 0.1537, 0.635, 0.366], ["O", 0.7072, 0.3358, 0.5877], ["Ga", 0.0112, 0.2275, 0.8188], ["O", 0.6351, 0.8333, 0.5192], ["Ti", 0.2806, 0.8256, 0.7782], ["Ti", 0.916, 0.0852, 0.5713], ["Ti", 0.0625, 0.9542, 0.8637], ["O", 0.5126, 0.9188, 0.2928], ["O", 0.0457, 0.7775, 0.8687], ["Ti", 0.4509, 0.1826, 0.0851], ["Ti", 0.2164, 0.9816, 0.5374], ["O", 0.118, 0.9352, 0.2578], ["O", 0.7677, 0.4459, 0.0415], ["O", 0.8658, 0.4763, 0.3703], ["O", 0.4055, 0.8844, 0.6813], ["O", 0.3133, 0.0595, 0.3809], ["O", 0.5201, 0.2107, 0.7041], ["O", 0.4396, 0.239, 0.2286], ["O", 0.4983, 0.486, 0.6173], ["O", 0.9329, 0.3431, 0.1762], ["Ga", 0.0417, 0.713, 0.0248], ["Ga", 0.7261, 0.7219, 0.2807], ["O", 0.3243, 0.3424, 0.4844], ["O", 0.5919, 0.6815, 0.7279], ["Ti", 0.7609, 0.6384, 0.7624], ["O", 0.3136, 0.2538, 0.9469], ["Ga", 0.3394, 0.427, 0.6288], ["O", 0.7323, 0.6955, 0.9246], ["Ga", 0.5418, 0.5281, 0.7682], ["Ga", 0.2347, 0.3848, 0.8751], ["Ga", 0.7989, 0.152, 0.3007], ["Ga", 0.5805, 0.9676, 0.4361], ["O", 0.3188, 0.0732, 0.0948], ["O", 0.5349, 0.222, 0.4446], ["O", 0.7031, 0.4801, 0.7857], ["O", 0.4057, 0.6465, 0.125], ["Ga", 0.7989, 0.4291, 0.2184], ["Ti", 0.8866, 0.5627, 0.4967], ["O", 0.7482, 0.5768, 0.5776], ["Ga", 0.2421, 0.4806, 0.4061], ["Ga", 0.2384, 0.5478, 0.1451], ["O", 0.1091, 0.1794, 0.2628]]}, "run_times": ["r²SCAN and HSE06 on the channel's crystal in our DFT code (8 atoms): 8 s on 16 vCPUs (Intel Xeon).", "melt, quench and vibrations of the glass with PET-MAD, 6 runs (117 atoms): 940 to 2,335 s each on 4 vCPUs (AMD EPYC, Intel Xeon).", "r²SCAN relaxation of the glass in our DFT code, 6 runs (117 atoms): 275 to 607 s each on 16 vCPUs (Intel Xeon).", "levels of the glass in our DFT code, once with HSE06 and twice with dielectric-dependent PBE0, 6 runs (117 atoms): 354 to 518 s each on 16 vCPUs (AMD EPYC, Intel Xeon).", "melt and quench of the insulator on the channel with PET-MAD, 10 runs (284 atoms): 1,188 to 1,996 s each on 16 vCPUs (AMD EPYC).", "r²SCAN relaxation of the stack in our DFT code, 10 runs (380 atoms): 210 to 514 s each on 16 vCPUs (Intel Xeon)."]}